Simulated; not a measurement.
{"formula": "PaO2F", "space_group": "P3m1", "property": "spin–orbit splittings at the band edges", "method": {"name": "r²SCAN with spin–orbit coupling", "program": "dft", "known_error": "In our tests on 11 semiconductors with no atom heavier than tellurium, r²SCAN's split-off energies were typically 5% under the measured ones (in Carrier and Wei, arXiv:cond-mat/0403409), while its gaps are usually too narrow, and its spin splittings have had only one test against measurement (Sakano et al., arXiv:1205.3005)."}, "notes": ["The bands, and so the gap, were made self-consistent with spin–orbit coupling, with no atom moved.", "Coordinates of k are in the reciprocal axes of the conventional cell.", "The remaining notes are on the crystal's structure and ground state.", "Few compounds of Pa have been made, so a missing competing phase is likelier than usual.", "Where empty 5f levels set the gap, that in r²SCAN can be far narrower than a hybrid functional's, and we haven't tested it against measurement.", "With spin–orbit coupling a gap in r²SCAN is usually too narrow, so it needn't be nearer the real one than the gap without."], "structure": {"cell": {"a": 3.981, "c": 4.171}, "sites": [["Pa", "1a", 0, 0, 0], ["O", "1a", 0, 0, 0.4972], ["O", "1b", "1/3", "2/3", 0.0662], ["F", "1c", "2/3", "1/3", 0.853]], "relaxed_in": "r²SCAN", "starting_structure": "a calculated one from the Alexandria database"}, "values": {"r²SCAN_gap_without_the_coupling_eV": 3.3, "r²SCAN_gap_with_the_coupling_eV": 2.91, "valence_top_at": "near k = (0.08, 0, 0)", "conduction_bottom_at": "near k = (0.42, 0.17, 0.5)", "valence_spin_splitting_meV": 140, "valence_spin_splitting_coefficient_α_eV_Å": 0.48, "conduction_spin_splitting_meV": 210}, "ground_state": {"method": "r²SCAN", "program": "dft", "energy_above_hull_meV_per_atom": 58, "magnetic_order": "none"}, "notes_on_the_results": {"notes": ["Without the coupling, the valence edge at Γ has three levels within 1.10 eV. With it, the second pair of levels there lies 1.02 eV lower than the first, and the third 1.48 eV lower. The closest fit to one threefold level has a split-off energy of 626 meV. That doesn't count as a value, since levels so far apart may be unrelated, and fit by chance.", "Without the coupling, the conduction edge isn't a threefold level that lies clear of the other bands, so it gets no split-off energy.", "Spins at the valence edge: the band's two branches lie 135 meV apart. The edge lies 0.152 Å⁻¹ from Γ, where time reversal makes them meet, and 36 meV higher than the band there. Near Γ they part by 2αk, with a linear coefficient α of 0.48 eV Å across [0 0 1] and next to nothing along it. The spins circle round the point at right angles to k, in Rashba's pattern. Their component along any one axis makes up at most 50% of their squared length, with each direction of k weighted by its splitting squared. Rashba's pattern makes up 100% of the spins' squared length, with the same weights.", "Spins at the conduction edge: the next level's spin isn't opposed to the edge's. The edge and the nearest level with an opposed spin lie 206 meV apart. The edge is a valley away from the k-points at which time reversal makes them meet, so it has no linear coefficient. Of such points the band comes nearest to the edge at L, 51 meV higher, near which its branches part by 2αk, with α of 0.41 eV Å along [0 1 0], 0.13 roughly along [2 1 3], and next to nothing at right angles to both.", "The remaining notes are on the crystal's structure and ground state.", "Another structure of this formula, one from our own calculations in space group P2_1/m, lies 58 meV per atom below the crystal."]}, "run_times": {"this_property": ["r²SCAN+SOC single point with band energies (4 atoms, 180 k-points, with a search for the band edges over many further k-points): 7 s on 4 vCPUs (AMD EPYC)."]}}